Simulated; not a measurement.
{"title": "SiH₄(g) → SiH₃* + H*, at the two atoms of one dimer (bare Si and bare Si) on otherwise H-covered Si(001)-2×1", "sort": "dissociative adsorption", "process": "epitaxy on Si from the vapour, or its doping, pretreatment or contamination", "equation": "SiH₄(g) → SiH₃* + H*", "surface": "H-covered Si(001)-2×1: rows of dimers, eight to a cell. Each dangling bond bears H, except at the reacting site. The site is the two atoms of one dimer (Si and Si), which are bare. What it costs to uncover a site isn't counted. In the equation, * marks a group on the surface.", "molecules": ["silane"], "series": [{"series": "dissociative adsorption, as the cover of the other sites changes (reaction: SiH₄(g) → SiH₃* + H*; crystal: Si; face: (001)-2×1; at the two atoms of one dimer (bare Si and bare Si))", "what_changes": "the cover of the other sites", "here": "H"}, {"series": "dissociative adsorption, as the reaction changes (crystal: Si; face: (001)-2×1; cover of the other sites: H; at the two atoms of one dimer (bare Si and bare Si))", "what_changes": "the reaction", "here": "SiH₄(g) → SiH₃* + H*"}, {"series": "dissociative adsorption, as the crystal changes (reaction: SiH₄(g) → SiH₃* + H*; face: (001)-2×1; cover of the other sites: H; site: the two atoms of one dimer)", "what_changes": "the crystal", "here": "Si, at the two atoms of one dimer (bare Si and bare Si)"}, {"series": "dissociative adsorption, as the face changes (reaction: SiH₄(g) → SiH₃* + H*; crystal: Si; cover of the other sites: H)", "what_changes": "the face", "here": "(001)-2×1, at the two atoms of one dimer (bare Si and bare Si)"}, {"series": "dissociative adsorption, as the site changes (reaction: SiH₄(g) → SiH₃* + H*; crystal: Si; face: (001)-2×1; cover of the other sites: H)", "what_changes": "the site", "here": "at the two atoms of one dimer (bare Si and bare Si)"}, {"series": "dissociative adsorption, as the site's atoms change (reaction: SiH₄(g) → SiH₃* + H*; crystal: Si; face: (001)-2×1; cover of the other sites: H; site: the two atoms of one dimer)", "what_changes": "the site's atoms", "here": "at the two atoms of one dimer (bare Si and bare Si)"}], "method": {"slab": "The slab has 7 atomic layers, and was built at the bulk's r²SCAN+rVV10 lattice constants. Its lowest two layers are held, as is the underside's ending of H. The top's reconstruction and cover were chosen, and weren't tested against others. For this record DFT relaxed all but the 64 held atoms of the slab's 158 (Si₁₁₂H₄₆), in a periodic cell of 15.37 by 15.37 Å at 90° (2.36 nm²) that is 25 Å high.", "dft": "Plane-wave PAW DFT in our DFT code, with a cutoff of 510 eV (around which the plane waves fade out), the single k-point (0.25, 0.25), Gaussian smearing of 0.02 eV and a dipole correction. Each gas is one molecule in a box, at the same cutoff. Structures were converged on r²SCAN+rVV10's own forces, to 0.03 eV/Å unless a doubt says otherwise, by our optimiser, in which a learned potential only chooses the next point. Each energy is then a single point with a search for lower electronic states, magnetic ones included. The values in HSE06-D3(BJ), rev-vdW-DF2 and RPBE are such single points on r²SCAN+rVV10's structures, and not those methods' own minima or saddles. RPBE has no dispersion term, so can put a state that dispersion binds, as it does a large adsorbed molecule, far too high.", "search": "Paths were searched with the potential PET-MAD (PET-MAD-S 1.6, learned from r²SCAN without spin), with D3(BJ) added. From 2 choices of reacting atoms it relaxed 97 poses with the bonds half made, tried to climb from 4 of them to saddles, and drove the bonds from 10 other starts, and found 10 paths, repeats included. 3 of the lowest paths were then tried in DFT. The record gives one that runs downhill from the gas if there is one, and otherwise the lowest, preferring those without side reactions. Each saddle has a negative curvature in DFT, and was followed down on both sides. A lower path, or another reaction altogether, may exist. Any barrier between the gas and the path's start wasn't searched for in DFT.", "clusters": "A value “on a cluster” is the slab's in HSE06-D3(BJ), plus the named method's less HSE06-D3(BJ)'s on H16Si10, which is cut from each structure around the reacting atoms, with H on its 12 cut bonds. A gas is its own cluster. Those runs are our DFT code's, all-electron and scalar-relativistic, with the functionals in x2c-TZVPPall with added diffuse functions, and with no counterpoise correction. CCSD(T) is on restricted Hartree–Fock orbitals, with a frozen core and frozen natural orbitals, in x2c-TZVPPall, and MP2 adds the step to x2c-QZVPPall with diffuse functions, without extrapolating. Whatever the cluster leaves out, such as most of a molecule's binding by dispersion, stays the hybrid's. As a test of the cut, the change from r²SCAN+rVV10 to HSE06-D3(BJ) in the barrier differs by 0.02 eV between cluster and slab, or 10% of that value.", "zero_point_terms": "They are harmonic, from the vibrations of 11 atoms at and around the reacting bonds, with all the others held. Each is for r²SCAN+rVV10's own states, and needn't suit a method whose value is between others.", "warnings": "The optimiser's points go through the program's interface for dynamics, which can warn of a trajectory's energy whenever the search jumps to an unrelated structure. A real change of electronic state at a given structure shows against its single point, and is then listed as a doubt."}, "known_errors": ["This sort of step missed our check against measurements. Against 3 measured activation energies of hydrides' and HCl's sticking on Si(001) and Ge(001), with zero-point terms added and the lowest of our mechanisms for each, r²SCAN+rVV10 was off by 0.33 eV on average (98% of their mean size), and too low in each. On the same structures the error was 0.26 eV (77%) in HSE06-D3(BJ), 0.21 eV (62%) in rev-vdW-DF2, 0.19 eV (57%) in RPBE. An apparent activation energy of sticking is only a rough measure of the saddle's energy from the gas.", "In 94 random steps of this kind, a second search with two to four times the tries found a path more than 0.1 eV lower, or one with no barrier, in 6, where barriers averaged 1.0 eV. Six slower ones hadn't ended, and neither search can find a mechanism that wasn't among its routes.", "On our structures, mostly of non-metals, VASP's single points repeated 133 of r²SCAN+rVV10's barriers to 0.008 eV on average (1% of their mean size), and 159 reaction energies to 0.012 eV (1%). A finer k-mesh moved such values by under 0.01 eV on average (under 1%), and by 0.17 eV at most.", "Energies are electronic ones, extrapolated to no smearing, with no zero-point, thermal or entropy terms and no spin–orbit coupling. They hold for this slab and coverage, and the slab's size wasn't varied for this case."], "reacting_bonds": {"site_and_mechanism": "SiH₃ goes to a surface Si atom and H to the other", "bonds_to_form": ["Si159–Si12", "H160–Si11"], "bonds_to_break": ["Si159–H160"]}, "outcome": "One saddle was found on the path.", "values": [{"quantity": "barrier", "definition": "The energy of the saddle less that of the path's start.", "eV": {"r²SCAN+rVV10": 0.2, "CCSD(T) on a cluster": 0.32, "HSE06-D3(BJ)": 0.21, "rev-vdW-DF2": 0.28, "RPBE": 0.27, "ωB97M-V on a cluster": 0.33}, "agreement": "The slab's 3 methods with dispersion span 0.08 eV, or 40% of r²SCAN+rVV10's value.", "zero_point_term_to_add_eV": {"r²SCAN+rVV10": -0.01}}, {"quantity": "saddle's energy from the gas", "definition": "The energy of the saddle less that of the reactants apart. It's negative where the saddle lies below the gas's level.", "eV": {"r²SCAN+rVV10": -0.1, "CCSD(T) on a cluster": 0.08, "HSE06-D3(BJ)": -0.2, "rev-vdW-DF2": 0.0, "RPBE": 0.34, "ωB97M-V on a cluster": -0.03}, "agreement": "The slab's 3 methods with dispersion span 0.20 eV. RPBE, without dispersion, has the opposite sign to r²SCAN+rVV10. CCSD(T) on a cluster has the opposite sign to r²SCAN+rVV10.", "zero_point_term_to_add_eV": {"r²SCAN+rVV10": 0.02}}, {"quantity": "reverse barrier", "definition": "The energy of the saddle less that of the path's end.", "eV": {"r²SCAN+rVV10": 2.26, "CCSD(T) on a cluster": 2.41, "HSE06-D3(BJ)": 2.24, "rev-vdW-DF2": 2.15, "RPBE": 2.14, "ωB97M-V on a cluster": 2.35}, "agreement": "The slab's 3 methods with dispersion span 0.11 eV, or 5% of r²SCAN+rVV10's value.", "zero_point_term_to_add_eV": {"r²SCAN+rVV10": -0.03}}, {"quantity": "largest rise", "definition": "Each method's own largest rise from one state to a later one, between the reactants and the products, among the states that it calculated. In r²SCAN+rVV10 it's from the path's start to the saddle.", "eV": {"r²SCAN+rVV10": 0.2, "CCSD(T) on a cluster": 0.32, "HSE06-D3(BJ)": 0.21, "rev-vdW-DF2": 0.28, "RPBE": 0.34, "ωB97M-V on a cluster": 0.33}, "agreement": "The slab's 3 methods with dispersion span 0.08 eV, or 40% of r²SCAN+rVV10's value.", "zero_point_term_to_add_eV": {"r²SCAN+rVV10": -0.01}}, {"quantity": "adsorption energy", "definition": "The energy of the path's start less that of the reactants apart. It's negative where the gas binds, before it reacts. Only places near the reacting sites were searched.", "eV": {"r²SCAN+rVV10": -0.3, "CCSD(T) on a cluster": -0.24, "HSE06-D3(BJ)": -0.41, "rev-vdW-DF2": -0.29, "RPBE": 0.07, "ωB97M-V on a cluster": -0.36}, "agreement": "The slab's 3 methods with dispersion agree on the sign, and span 0.12 eV, or 40% of r²SCAN+rVV10's value. RPBE, without dispersion, has the opposite sign to r²SCAN+rVV10.", "zero_point_term_to_add_eV": {"r²SCAN+rVV10": 0.04}}, {"quantity": "reaction energy", "definition": "The energy of the path's end less that of the reactants apart. It's negative where the step releases energy. The product is the minimum in which this path ends, and may not be the lowest.", "eV": {"r²SCAN+rVV10": -2.36, "CCSD(T) on a cluster": -2.33, "HSE06-D3(BJ)": -2.45, "rev-vdW-DF2": -2.15, "RPBE": -1.8, "ωB97M-V on a cluster": -2.38}, "agreement": "The slab's 3 methods with dispersion agree on the sign, and span 0.30 eV, or 13% of r²SCAN+rVV10's value. RPBE, without dispersion, has the same sign as r²SCAN+rVV10.", "zero_point_term_to_add_eV": {"r²SCAN+rVV10": 0.05}}], "rate_constants": {"about": "log₁₀ of rates in s⁻¹ over one saddle at one site, by harmonic transition-state theory. Each takes its method's energies, and r²SCAN+rVV10's quantum vibrations of the atoms that the zero-point terms cover, with those under 50 cm⁻¹ raised to that. The spread is that of the methods with dispersion. It isn't the whole error, since tunnelling, other paths, anharmonic motion and the other atoms' entropy are left out. None is given where a barrier is too low for the theory, or from a molecule that the method binds by under 3kT. They haven't been checked against measurements, and aren't rates of growth or etching.", "tables": [{"of": "From the gas over the saddle. It's for a free site and an ideal gas at 1 Torr, and holds while adsorbed molecules mostly desorb again. None is given where they would mostly fill the site.", "rates": [{"celsius": 400, "log10_per_second": {"r²SCAN+rVV10": 3.1, "CCSD(T) on a cluster": 1.7, "HSE06-D3(BJ)": 3.8, "rev-vdW-DF2": 2.3, "RPBE": -0.2, "ωB97M-V on a cluster": 2.6}, "spread_in_decades": 2.1}, {"celsius": 600, "log10_per_second": {"r²SCAN+rVV10": 3.1, "CCSD(T) on a cluster": 2.0, "HSE06-D3(BJ)": 3.6, "rev-vdW-DF2": 2.5, "RPBE": 0.5, "ωB97M-V on a cluster": 2.7}, "spread_in_decades": 1.6}, {"celsius": 800, "log10_per_second": {"r²SCAN+rVV10": 3.1, "CCSD(T) on a cluster": 2.3, "HSE06-D3(BJ)": 3.6, "rev-vdW-DF2": 2.6, "RPBE": 1.1, "ωB97M-V on a cluster": 2.8}, "spread_in_decades": 1.3}, {"celsius": 1000, "log10_per_second": {"r²SCAN+rVV10": 3.2, "CCSD(T) on a cluster": 2.5, "HSE06-D3(BJ)": 3.6, "rev-vdW-DF2": 2.8, "RPBE": 1.4, "ωB97M-V on a cluster": 2.9}, "spread_in_decades": 1.1}]}, {"of": "From the path's start over the saddle. The molecule can desorb instead, so this doesn't rank gases by how readily they react.", "rates": [{"celsius": 400, "log10_per_second": {"r²SCAN+rVV10": 10.5, "CCSD(T) on a cluster": 9.6, "HSE06-D3(BJ)": 10.4, "rev-vdW-DF2": 9.9, "RPBE": null, "ωB97M-V on a cluster": 9.5}, "spread_in_decades": 1.0}, {"celsius": 600, "log10_per_second": {"r²SCAN+rVV10": 10.8, "CCSD(T) on a cluster": null, "HSE06-D3(BJ)": 10.8, "rev-vdW-DF2": 10.3, "RPBE": null, "ωB97M-V on a cluster": 10.1}}, {"celsius": 800, "log10_per_second": {"r²SCAN+rVV10": null, "CCSD(T) on a cluster": null, "HSE06-D3(BJ)": 11.0, "rev-vdW-DF2": null, "RPBE": null, "ωB97M-V on a cluster": 10.4}}, {"celsius": 1000, "log10_per_second": {"r²SCAN+rVV10": null, "CCSD(T) on a cluster": null, "HSE06-D3(BJ)": 11.1, "rev-vdW-DF2": null, "RPBE": null, "ωB97M-V on a cluster": null}}]}, {"of": "Backwards from the path's end over the saddle.", "rates": [{"celsius": 400, "log10_per_second": {"r²SCAN+rVV10": -4.4, "CCSD(T) on a cluster": -5.5, "HSE06-D3(BJ)": -4.3, "rev-vdW-DF2": -3.6, "RPBE": -3.5, "ωB97M-V on a cluster": -5.1}, "spread_in_decades": 1.9}, {"celsius": 600, "log10_per_second": {"r²SCAN+rVV10": -0.5, "CCSD(T) on a cluster": -1.4, "HSE06-D3(BJ)": -0.5, "rev-vdW-DF2": 0.1, "RPBE": 0.2, "ωB97M-V on a cluster": -1.1}, "spread_in_decades": 1.5}, {"celsius": 800, "log10_per_second": {"r²SCAN+rVV10": 1.9, "CCSD(T) on a cluster": 1.2, "HSE06-D3(BJ)": 1.9, "rev-vdW-DF2": 2.4, "RPBE": 2.4, "ωB97M-V on a cluster": 1.4}, "spread_in_decades": 1.2}, {"celsius": 1000, "log10_per_second": {"r²SCAN+rVV10": 3.5, "CCSD(T) on a cluster": 2.9, "HSE06-D3(BJ)": 3.6, "rev-vdW-DF2": 4.0, "RPBE": 4.0, "ωB97M-V on a cluster": 3.2}, "spread_in_decades": 1.1}]}]}, "notes": ["HSE06-D3(BJ)'s values, and those on a cluster that build on them, are less sure, since the program warned of the surface before the step and the saddle (dispersion reference change)."], "states": {"about": "All of these are r²SCAN+rVV10's, unless a key names another method. An atom's number is its place in the cell, and a bonded neighbour is any atom within about 1.3 times the sum of the covalent radii, which at a saddle can be a mere contact. Energies count from the surface before the step, with any arriving gas far away. An imaginary wavenumber is from DFT's curvature along a direction that the optimiser's model gave, so its size is a lower limit. Stiff vibrations are the harmonic ones above 1300 cm⁻¹, of the atoms around the reacting bonds alone. Bader's charges are left out where their basins were doubtful, and on a slab with covalent bonds between like atoms, where their signs can mislead. Löwdin's are on another scale, and are too positive by the electrons that their orbitals miss, as their mean shows. A slab's gap and edges are those of the whole thin slab at its k-points, surface states and underside included, so they aren't the material's own. Those points omit Γ, so they can overstate even the slab's gap, and serve only to compare states. Where a molecule has no bound empty level, its LUMO is a state of its box. The dipole is the whole cell's, and is positive where its positive end is on top.", "in_order": [{"state": "the surface before the step", "is": "a minimum", "bonded_neighbours_Å": {"Si11": "Si12 2.30, Si23 2.38, Si27 2.38", "Si12": "Si11 2.30, Si28 2.33, Si24 2.33"}, "loewdin_charges_e": {"Si11": -0.14, "Si12": 0.22, "mean of all atoms": 0.04}, "gap_eV": {"r²SCAN+rVV10": 1.17, "HSE06-D3(BJ)": 1.56}, "band_edges_from_the_vacuum_eV": {"r²SCAN+rVV10": {"highest_filled": -5.15, "lowest_empty": -3.97}, "HSE06-D3(BJ)": {"highest_filled": -5.33, "lowest_empty": -3.77}}, "dipole_e_Å": 0.14}, {"state": "the arriving gas", "is": "a molecule of SiH₄", "lengths_Å": {"Si159–H160": 1.48}, "stiff_vibrations_per_cm": [2237, 2242, 2243, 2244], "bonded_neighbours_Å": {"Si159": "H162 1.48, H161 1.48, H160 1.48, H163 1.48", "H160": "Si159 1.48"}, "loewdin_charges_e": {"Si159": 0.56, "H160": -0.08, "mean of all atoms": 0.05}, "homo_lumo_gap_eV": {"r²SCAN+rVV10": 8.81, "HSE06-D3(BJ)": 9.0}}, {"state": "the path's start", "is": "a minimum", "energy_eV": -0.3, "lengths_Å": {"Si159–Si12": 3.68, "H160–Si11": 1.85, "Si159–H160": 1.54}, "stiff_vibrations_per_cm": [1889, 2219, 2271, 2289], "bonded_neighbours_Å": {"Si11": "H160 1.85, Si23 2.34, Si27 2.35, Si12 2.37", "Si12": "Si11 2.37, Si28 2.39, Si24 2.39", "Si159": "H163 1.47, H162 1.47, H161 1.48, H160 1.54", "H160": "Si159 1.54, Si11 1.85"}, "loewdin_charges_e": {"Si11": 0.24, "Si12": -0.22, "Si159": 0.66, "H160": -0.09, "mean of all atoms": 0.04}, "gap_eV": {"r²SCAN+rVV10": 1.51, "HSE06-D3(BJ)": 1.93}, "dipole_e_Å": 0.48}, {"state": "the saddle", "is": "a saddle", "energy_eV": -0.1, "lengths_Å": {"Si159–Si12": 2.84, "H160–Si11": 1.61, "Si159–H160": 1.69}, "angles_deg": {"H160–Si159–Si12": 83, "Si159–H160–Si11": 113}, "imaginary_wavenumber_per_cm": 161, "stiff_vibrations_per_cm": [1709, 2107, 2213, 2254], "bonded_neighbours_Å": {"Si11": "H160 1.61, Si23 2.35, Si27 2.35, Si12 2.38, Si159 2.76", "Si12": "Si28 2.38, Si24 2.38, Si11 2.38, Si159 2.84", "Si159": "H163 1.48, H162 1.48, H161 1.50, H160 1.69, Si11 2.76, Si12 2.84", "H160": "Si11 1.61, Si159 1.69"}, "loewdin_charges_e": {"Si11": 0.23, "Si12": -0.21, "Si159": 0.64, "H160": -0.05, "mean of all atoms": 0.04}, "gap_eV": {"r²SCAN+rVV10": 1.64, "HSE06-D3(BJ)": 2.06}, "dipole_e_Å": 0.33}, {"state": "the path's end", "is": "a minimum", "energy_eV": -2.36, "lengths_Å": {"Si159–Si12": 2.35, "H160–Si11": 1.49, "Si159–H160": 3.98}, "stiff_vibrations_per_cm": [2157, 2197, 2205, 2211], "bonded_neighbours_Å": {"Si11": "H160 1.49, Si23 2.36, Si27 2.36, Si12 2.41", "Si12": "Si159 2.35, Si28 2.36, Si24 2.36, Si11 2.41", "Si159": "H161 1.49, H162 1.49, H163 1.49, Si12 2.35", "H160": "Si11 1.49"}, "loewdin_charges_e": {"Si11": 0.16, "Si12": 0.0, "Si159": 0.41, "H160": -0.05, "mean of all atoms": 0.04}, "gap_eV": {"r²SCAN+rVV10": 1.97, "HSE06-D3(BJ)": 2.43}, "dipole_e_Å": 0.2}]}, "structures": {"about": "Positions in Å of the reacting groups and the atoms that hold them, with the vacuum along +z. The slab is periodic in its plane, so two bonded atoms may be printed a cell apart. The minima and saddles are r²SCAN+rVV10's.", "the path's start": "Si11 8.71 7.69 14.65; Si12 10.99 7.69 15.26; Si23 7.80 5.73 13.74; Si24 11.41 5.84 13.81; Si27 7.80 9.65 13.74; Si28 11.41 9.54 13.81; Si159 8.21 7.66 17.67; H160 7.72 7.70 16.21; H161 6.93 7.65 18.42; H162 8.98 6.42 17.85; H163 8.98 8.89 17.91", "the saddle": "Si11 8.62 7.69 14.72; Si12 10.96 7.69 15.18; Si23 7.80 5.72 13.74; Si24 11.41 5.81 13.79; Si27 7.80 9.66 13.74; Si28 11.41 9.56 13.79; Si159 9.20 7.61 17.42; H160 8.02 7.70 16.22; H161 7.95 7.57 18.25; H162 9.84 6.30 17.67; H163 9.86 8.87 17.82", "the path's end": "Si11 8.42 7.69 14.99; Si12 10.83 7.69 15.00; Si23 7.80 5.77 13.77; Si24 11.42 5.77 13.76; Si27 7.80 9.61 13.77; Si28 11.42 9.61 13.76; Si159 11.80 7.71 17.14; H160 7.89 7.69 16.38; H161 10.76 7.83 18.20; H162 12.57 6.46 17.37; H163 12.73 8.86 17.26"}, "run_times": ["relaxations with the learned potential PET-MAD and D3(BJ) (158 atoms): 36 s on 8 vCPUs (Intel Xeon).", "search for the step's paths with the learned potential PET-MAD and D3(BJ) (163 atoms): 1,300 s on 16 vCPUs (Intel Xeon).", "r²SCAN+rVV10 relaxation in our DFT code, with the learned potential PET-MAD choosing the steps, 4 runs (158 to 163 atoms): 55 to 119 s each on 16 vCPUs (AMD EPYC).", "r²SCAN+rVV10 single point in our DFT code, with a search for lower electronic states, 7 runs (158 to 163 atoms): 83 to 155 s each on 16 vCPUs (AMD EPYC).", "r²SCAN+rVV10 relaxation of a molecule in our DFT code, with the learned potential PET-MAD choosing the steps (5 atoms): 19 s on 8 vCPUs (AMD EPYC).", "r²SCAN+rVV10 single point of a molecule in our DFT code, with a search for lower electronic states (5 atoms): 20 s on 8 vCPUs (AMD EPYC).", "r²SCAN+rVV10 search for saddles and their ends in our DFT code, with the learned potential PET-MAD choosing the steps (163 atoms): 657 s on 16 vCPUs (AMD EPYC).", "rev-vdW-DF2 single point of a molecule in our DFT code, with a search for lower electronic states (5 atoms): 10 s on 8 vCPUs (AMD EPYC).", "RPBE single point of a molecule in our DFT code, with a search for lower electronic states (5 atoms): 6 s on 8 vCPUs (AMD EPYC).", "HSE06-D3(BJ) single point of a molecule in our DFT code, with a search for lower electronic states (5 atoms): 15 s on 8 vCPUs (AMD EPYC).", "rev-vdW-DF2 single point in our DFT code, with a search for lower electronic states (158 atoms): 59 s on 16 vCPUs (AMD EPYC).", "RPBE single point in our DFT code, with a search for lower electronic states (158 atoms): 40 s on 16 vCPUs (AMD EPYC).", "HSE06-D3(BJ) single point in our DFT code, with a search for lower electronic states (158 atoms): 22 s on one H200.", "rev-vdW-DF2 single points on 3 structures in our DFT code, with a search for lower electronic states (163 atoms): 173 s on 16 vCPUs (AMD EPYC).", "RPBE single points on 3 structures in our DFT code, with a search for lower electronic states (163 atoms): 141 s on 16 vCPUs (AMD EPYC).", "HSE06-D3(BJ) single points on 3 structures in our DFT code, with a search for lower electronic states (163 atoms): 58 s on one H200.", "r²SCAN+rVV10 force constants by finite differences in our DFT code, 4 runs (158 to 163 atoms): 404 to 722 s each on 16 vCPUs (AMD EPYC).", "r²SCAN+rVV10 force constants by finite differences in our DFT code (5 atoms): 48 s on 8 vCPUs (AMD EPYC).", "single points of a molecule or a capped cluster in HSE06-D3(BJ), ωB97M-V, r²SCAN+rVV10, in a triple-zeta basis, in our DFT code, 5 runs (5 to 26 atoms): 3 to 35 s each on 8 vCPUs (AMD EPYC).", "CCSD(T) of a molecule or a capped cluster in a triple-zeta basis, with MP2 in a quadruple-zeta one, in our DFT code, 4 runs (21 to 26 atoms): 63 to 134 s each on 32 vCPUs (AMD EPYC).", "CCSD(T) of a molecule or a capped cluster in a triple-zeta basis, with MP2 in a quadruple-zeta one, in our DFT code (5 atoms): 4 s on 8 vCPUs (AMD EPYC)."]}